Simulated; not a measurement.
{"formula": "Sc5Ir6Sn", "space_group": "Immm", "property": "relaxed structure and formation energy", "method": {"name": "r²SCAN", "program": "our DFT code", "known_error": "On alloys and other crystals with few anions or none in our tests, it missed measured formation enthalpies by 0.05 eV per atom and volumes by 1.5% on average. Its competing phases and elements may have used any of our builds. Put on one zero, their energies agreed within 0.13 meV per atom in nine of ten, but about one magnetic run in fifty ended in another state."}, "notes": ["A learned potential took the relaxation's first steps, and DFT finished it. No distortion of lower symmetry was looked for, except any that an order of spins or orbitals brings, so the crystal may be unstable against one.", "The values with spin–orbit coupling rest on a further run, with no atom moved and the spins started along c. All the others leave it out. In our tests on six compounds, our DFT code and VASP differed by 0.01 eV per atom on average in the coupling's effect on the formation energy.", "The hull is built from a list of measured and predicted phases of these elements, in the same method. Most of those were relaxed by a learned potential and then loosely by DFT, which in a few left the potential's cell as it was.", "In our tests the cohesive energies of 22 transition metals missed by 0.4 eV per atom on average, and a compound carries its elements' errors in proportion.", "The states at the Fermi level are averaged over about 0.1 eV.", "A label such as Sc1 counts that element's sites, in the structure's order.", "The formation energy is relative to hcp Sc (ferromagnetic in r²SCAN, unlike the real metal; the moments lower that metal by about 40 meV per Sc atom), fcc Ir and grey Sn.", "Our list of phases has no other structure of this formula, so none was compared.", "r²SCAN puts grey tin, the reference for Sn, about 0.1 eV per atom too far below white tin, the metal (against the real difference in Mehl et al., arXiv:2010.07168). So a metal's formation energy can be about 0.1 eV too high for each Sn atom, as our fit to measured intermetallics also finds, with a wide scatter. That changes its energy above the hull only where elemental Sn is a competing phase."], "caution": "Some of these results are doubtful; see the notes after them.", "values": {"formation_energy_eV_per_atom": -0.973, "energy_above_hull_meV_per_atom": 33, "cohesive_energy_eV_per_atom": 6.49, "band_gap_eV": 0.0, "states_at_fermi_level_per_eV_per_atom": 0.32, "unenhanced_sommerfeld_coefficient_mJ_per_K2_per_mol_of_atoms": 0.76, "density_g_per_cm3": 12.47, "volume_Å3_per_atom": 16.61, "magnetic_order": "ferromagnetic", "kind_of_order_is_decided_in_this_method": false, "net_moment_μB_per_formula_unit": 0.87, "formation_energy_with_spin_orbit_eV_per_atom": -0.948, "band_gap_with_spin_orbit_eV": 0.0, "dimensions_of_bonding": 3, "is_polar": false, "nearest_neighbours_Å": {"Sc–Ir": 2.77, "Ir–Sn": 2.8}, "neighbours": {"Sc1": "8 Ir (4 at 2.77 and 4 at 2.79 Å), 2 Sn at 3.16 Å and 4 Sc at 3.25 Å", "Sc2": "8 Ir (2 at 2.78 and 6 at 2.79 Å), 4 Sc (2 at 3.16 and 2 at 3.25 Å) and 2 Sn at 3.22 Å", "Sc3": "8 Ir (2 at 2.77 and 6 at 2.78 Å) and 6 Sc (2 at 3.16 and 4 at 3.25 Å)", "Ir1": "6 Sc (2 at 2.77 and 4 at 2.78 Å), 2 Sn at 2.80 Å and 6 Ir (1 at 3.11, 1 at 3.22 and 4 at 3.25 Å)", "Ir2": "7 Sc (1 at 2.77, 2 at 2.78 and 4 at 2.79 Å), 1 Sn at 2.80 Å and 6 Ir at 3.14 to 3.25 Å", "Sn": "8 Ir at 2.80 Å and 6 Sc (2 at 3.16 and 4 at 3.22 Å)"}, "lowest_mixture_of_other_formulas": [{"formula": "ScIr", "space_group": "Pm-3m", "share_of_atoms": 0.583, "formation_energy_eV_per_atom": -1.122, "structure_is_from": "the Materials Project"}, {"formula": "Sc2Ir3Sn2", "space_group": "R3m", "share_of_atoms": 0.292, "formation_energy_eV_per_atom": -0.841, "structure_is_by_analogy": true}, {"formula": "ScIr2", "space_group": "P6_3/mmc", "share_of_atoms": 0.125, "formation_energy_eV_per_atom": -0.848, "structure_is_from": "OQMD"}], "energy_above_that_mixture_meV_per_atom": 33}, "structure": {"cell": {"a": 4.582, "b": 6.323, "c": 13.763}, "sites": [["Sc", "2a", 0, 0, 0], ["Sc", "4i", 0, 0, 0.3354], ["Sc", "4j", 0.5, 0, 0.1679], ["Ir", "4h", 0, 0.2543, 0.5], ["Ir", "8l", 0, 0.2484, 0.1675], ["Sn", "2d", 0.5, 0, 0.5]], "relaxed_in": "r²SCAN", "before_relaxation": {"source": "a guess, made by putting other elements into another crystal's structure, and relaxing or resizing it with learned potentials", "space_group": "Immm", "cell": {"a": 4.543, "b": 6.433, "c": 13.644}, "sites": [["Sc", "2a", 0, 0, 0], ["Sc", "4i", 0, 0, 0.3348], ["Sc", "4j", 0.5, 0, 0.1675], ["Ir", "4h", 0, 0.2535, 0.5], ["Ir", "8l", 0, 0.2487, 0.1676], ["Sn", "2d", 0.5, 0, 0.5]]}}, "notes_on_the_results": {"notes": ["The ScIr₂ in the mixture lies 37 meV per atom below a measured form, which is in space group Fd-3m (COD 2310175).", "The relaxed crystal is itself among the listed phases, one built by analogy with a form of Sc₅ZrIr₆.", "The magnetic order is undecided, since the lowest states are too close to rank with confidence. DFT often gives a metal weak moments that the real one lacks, so this one's may not be real.", "Its states at the Fermi level have no value with spin–orbit coupling, since the ground state and the further runs with it and without it don't all have the same net moment, which may or may not be the coupling's doing.", "The moments vanish in a run with spin–orbit coupling, so the magnetic order that is given may exist only without it."]}, "run_times": {"relaxation_and_ground_state": ["The learned potential PET-MAD, first guess at the structure, which DFT may not use (12 atoms): 9 s on 4 vCPUs (AMD EPYC).", "Our DFT code, r²SCAN single point, 6 runs (12 atoms): from 8 s (160 k-points, light settings) to 75 s (160 k-points, spin-polarised, light settings) on 4 vCPUs (AMD EPYC), summing to 3.1 min.", "Our DFT code, r²SCAN single point, 4 runs: from 12 s (12 atoms, 480 k-points) to 34 s (12 atoms, 480 k-points, spin-polarised) on 16 vCPUs, summing to 96 s.", "Our DFT code, r²SCAN relaxation, 2 runs (12 atoms, spin-polarised): 27 s (192 k-points, 8 steps) and 30 s (480 k-points, 4 steps) on 16 vCPUs (AMD EPYC).", "Our DFT code, r²SCAN single point with band energies (12 atoms, 480 k-points, bands at 220 k-points, spin-polarised): 32 s on 16 vCPUs (AMD EPYC).", "Our DFT code, r²SCAN single point with density of states (12 atoms, 135 k-points, 1,080-point k-mesh for the density of states, spin-polarised): 17 s on 16 vCPUs (AMD EPYC).", "Our DFT code, r²SCAN+SOC single point with density of states, 2 runs (12 atoms, 135 k-points, 1,080-point k-mesh for the density of states): 83 to 85 s each on 16 vCPUs (AMD EPYC).", "Our DFT code, r²SCAN+SOC single point with density of states (12 atoms, 135 k-points, 1,080-point k-mesh for the density of states): 5.7 min on 32 vCPUs (AMD EPYC).", "Together these used 4.9 vCPU-hours."]}}